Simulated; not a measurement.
{"formula": "GeSi", "space_group": "P6_3mc", "property": "relaxed structure and formation energy", "method": {"name": "r²SCAN", "program": "our DFT code", "known_error": "On alloys and other crystals with few anions or none in our tests, it missed measured formation enthalpies by 0.05 eV per atom and volumes by 1.5% on average. Its competing phases and elements may have used any of our builds. Put on one zero, their energies agreed within 0.13 meV per atom in nine of ten, but about one magnetic run in fifty ended in another state."}, "notes": ["A learned potential took the relaxation's first steps, and DFT finished it. No distortion of lower symmetry was looked for, except any that an order of spins or orbitals brings, so the crystal may be unstable against one.", "The hull is built from a list of measured and predicted phases of these elements, in the same method. Most of those were relaxed by a learned potential and then loosely by DFT, which in a few left the potential's cell as it was.", "The formation energy is relative to diamond Ge and diamond Si.", "The relaxed crystal is itself among the listed phases, one from the Materials Project."], "caution": "Some of these results are doubtful; see the notes after them.", "values": {"formation_energy_eV_per_atom": 0.028, "energy_above_hull_meV_per_atom": 28, "cohesive_energy_eV_per_atom": 4.25, "band_gap_eV": 0.66, "gap_is_direct": false, "least_direct_gap_eV": 0.79, "density_g_per_cm3": 3.93, "volume_Å3_per_atom": 21.3, "magnetic_order": "none", "dimensions_of_bonding": 3, "is_polar": true, "nearest_neighbours_Å": {"Ge–Si": 2.4}, "neighbours": {"Ge": "4 Si (3 at 2.40 and 1 at 2.41 Å) [tetrahedron]", "Si": "4 Ge (3 at 2.40 and 1 at 2.41 Å) [tetrahedron]"}, "shortest_distances_of_other_pairs_Å": {"Ge–Ge": 3.9, "Si–Si": 3.9}, "lowest_mixture_of_other_formulas": [{"formula": "Ge", "share_of_atoms": 0.5}, {"formula": "Si", "share_of_atoms": 0.5}], "energy_above_that_mixture_meV_per_atom": 28}, "measured": ["Measured on Si0.5Ge0.5 (alloy, amorphous): optical gap 1.45 eV (film, hydrogenated a-Si,Ge:H, about 50 at.% Ge, glow discharge, Tauc plot).", "Measured on Si0.5Ge0.5 (alloy, amorphous): optical gap 1.43 eV (film, hydrogenated a-Si,Ge:H, about 50 at.% Ge, magnetron sputtered, Tauc plot)."], "structure": {"cell": {"a": 3.905, "c": 6.454}, "sites": [["Ge", "2b", "1/3", "2/3", 0], ["Si", "2b", "1/3", "2/3", 0.374]], "relaxed_in": "r²SCAN", "before_relaxation": {"source": "a calculated one from the Materials Project", "space_group": "P6_3mc", "cell": {"a": 3.904, "c": 6.451}, "sites": [["Ge", "2b", "1/3", "2/3", 0], ["Si", "2b", "1/3", "2/3", 0.3742]]}}, "repeats": [{"of": "relaxation and ground state", "report": ["VASP relaxed GeSi again in r²SCAN, from our DFT code's structure but with its own starting spins, with VASP's own PAW files and energies of the elements. Our DFT code's values are in brackets.", "It has space group P6_3mc, with a = 3.904 Å (3.905 Å), c = 6.456 Å (6.454 Å).", "Formation energy: 0.029 eV per atom (0.028).", "Volume: 21.31 Å³ per atom (21.30).", "Gap: 0.67 eV (0.66)."], "run_times": {"this_calculation": ["The learned potential PET-OMat, finite-difference Hessian to precondition DFT's relaxation, 2 runs (4 atoms): 11 to 16 s each on 4 vCPUs (AMD EPYC)."]}}], "notes_on_the_results": {"notes": ["With a gap as narrow as this crystal's, r²SCAN can put the wrong valley lowest, as it does in Ge.", "Another structure of this formula, one from the Materials Project in space group P2_1, lies 19 meV per atom below the crystal. That structure has a formation energy of 0.008 eV per atom and 21.4 Å³ per atom, and is listed with 32 atoms in its primitive cell. On its own mesh of k-points, that structure's gap is 0.7 eV in r²SCAN (a full calculation, which looks between those k-points, may find it up to 1 eV narrower, or closed).", "No moments survive from a start with parallel spins.", "The band gap is indirect, from Γ to M. The least direct gap lies at Γ.", "At its size, the gap in r²SCAN is typically 20 to 40% too narrow, by our tests, and can be under half the real one."]}, "run_times": {"relaxation_and_ground_state": ["The learned potential PET-MAD, first guess at the structure, which DFT may not use (4 atoms): 12 s on 4 vCPUs (Intel Xeon).", "Our DFT code, r²SCAN single point, 2 runs (4 atoms): 6 s (144 k-points, spin-polarised) and 7 s (600 k-points) on 4 vCPUs (AMD EPYC).", "Our DFT code, r²SCAN relaxation (4 atoms, 320 k-points, 4 steps): 9 s on 4 vCPUs (AMD EPYC).", "Our DFT code, r²SCAN single point with band energies, 2 runs (4 atoms, 320 k-points): 6 s (bands at 23 k-points) and 12 s (bands at 138 k-points) on 4 vCPUs (AMD EPYC).", "Together these used 3.5 vCPU-minutes."]}}